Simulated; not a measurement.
{"property": "how strain changes a point defect's energies", "host": "fcc Cu", "formula": "Cu", "defect": "Rh on a site of Cu", "symbol": "Rh_Cu", "method": "Plane-wave PAW DFT, in a supercell of 108 sites with 6×6×6 k-points, Methfessel–Paxton smearing of 0.2 eV and the defect's own symmetry, at 0 K and without vibrations, dispersion or spin–orbit coupling. It started on that site and was rattled and relaxed, and no other site was searched. PBEsol relaxed the atoms to 0.005 eV/Å without strain, and to 0.01 at each strain of the series. r²SCAN and RPBE each moved the atoms again, without strain. Each method has its own lattice and elastic constants, and its cutoff's middle is 390 eV in PBEsol, 450 eV in r²SCAN and 390 eV in RPBE. Each relaxed cell was searched for lower electronic states of that symmetry. A strained one starts from the unstrained structure and magnetic order, so another form may come lower under strain. Dipoles come from the stress less the perfect supercell's, averaged over the defect's own symmetry.", "known_error": "On about 4×4×4 k-points the main method (PBEsol, or RPBE in Fe, Co and Ni) missed 63 measured volumes of solutes and vacancies in elemental metals by just over 25% of their mean size on average, with every clear sign right, which narrowly fails a mark that was set beforehand. It was worst in iron and for both vacancies that were checked, whose contractions came out about twice the measured ones. No compound was checked. The series' departures from straight lines depend on the k-mesh, and are unsure.", "definitions": "Strain and stress are positive in tension. The conventional cell's a lies along x and its b in the plane of x and y, and tensors are listed as xx, yy, zz, yz, xz and xy. The elastic dipole is minus the formation energy's slope in the strain, with the atoms' chemical potentials fixed. The relaxation volume is that energy's slope in the pressure, where 1 Å³ is 6.24 meV/GPa. It's the crystal's change of volume at a fixed number of sites. An atom's listed neighbours are only its nearest, and may leave out bonds that are over about a tenth longer. Under biaxial strain the crystal is a film on the named plane with a free face, and under uniaxial stress a bar along the named direction with free sides, both by linear elasticity.", "notes": [], "host_crystal": {"space_group": "Fm-3m", "a_b_c_Å": {"PBEsol": [3.563, 3.563, 3.563], "r²SCAN": [3.576, 3.576, 3.576], "RPBE": [3.673, 3.673, 3.673]}, "volume_per_atom_Å3": {"PBEsol": 11.31, "r²SCAN": 11.43, "RPBE": 12.39}, "bulk_modulus_GPa": {"PBEsol": 168, "r²SCAN": 163, "RPBE": 124}, "elastic_constants_in_PBEsol_GPa": {"C11": 210, "C12": 148, "C44": 93}}, "structure_in_PBEsol": {"point_group_within_0.04_Å": "m-3m", "in_words": "One Rh has 12 Cu at 2.55 Å, and lies on a site of Cu, which in the perfect crystal has 12 neighbours at a mean 2.52 Å.", "nearest_atoms_Å": ["Rh 0.00 0.00 0.00", "Cu 1.80 1.80 0.00", "Cu 1.80 0.00 1.80", "Cu 1.80 0.00 -1.80", "Cu -1.80 1.80 0.00", "Cu -1.80 -1.80 0.00", "Cu 0.00 -1.80 -1.80", "Cu -1.80 0.00 1.80", "Cu 0.00 1.80 1.80", "Cu 0.00 -1.80 1.80", "Cu 1.80 -1.80 0.00", "Cu -1.80 0.00 -1.80", "Cu 0.00 1.80 -1.80"]}, "Bader_charges_and_volumes_in_PBEsol": "Rh -0.38 e and 15.0 Å³", "elastic_dipole_eV": {"PBEsol": [3.0, 3.0, 3.0, 0.0, 0.0, 0.0], "r²SCAN": [3.1, 3.1, 3.1, 0.0, 0.0, 0.0], "RPBE": [2.0, 2.0, 2.0, 0.0, 0.0, 0.0]}, "relaxation_volume_Å3": {"PBEsol": 2.9, "r²SCAN": 3.0, "RPBE": 2.5}, "slopes_of_the_formation_energy": {"meV_per_%_of_biaxial_strain": {"(1 1 1)": {"PBEsol": -39, "r²SCAN": -40, "RPBE": -26}}, "meV_per_%_of_strain_under_uniaxial_stress": {"[1 0 0]": {"PBEsol": -5, "r²SCAN": -5, "RPBE": -4}}}, "agreement_of_the_methods": "Each of the defect's volumes and slopes has 3 methods. Of the 2 that aren't close to zero, they agree on every sign, and their range is a median 26% of the largest size.", "series_in_PBEsol": {"hydrostatic_pressure": {"volume_change_%": [-1.5, 0.0, 1.5], "pressure_GPa": [2.62, 0.0, -2.42], "defect": {"change_in_formation_energy_meV": [48, 0, -43], "mean_distance_from_Rh_to_its_12_nearest_Cu_Å": [2.536, 2.549, 2.561]}}, "biaxial_strain_on_(1 1 1)": {"strain_%": [-2.0, -1.0, 0.0, 1.0, 2.0], "stress_GPa": [-7.39, -3.45, 0.0, 3.0, 5.59], "volume_change_per_unit_strain": 1.28, "defect": {"change_in_formation_energy_meV": [90, 42, 0, -35, -63], "mean_distance_from_Rh_to_its_12_nearest_Cu_Å": [2.529, 2.539, 2.549, 2.558, 2.568]}}, "uniaxial_stress_along_[1 0 0]": {"strain_%": [-1.0, 0.0, 1.0], "stress_GPa": [-0.84, 0.0, 0.92], "volume_change_per_unit_strain": 0.17, "defect": {"change_in_formation_energy_meV": [6, 0, -5], "mean_distance_from_Rh_to_its_12_nearest_Cu_Å": [2.547, 2.549, 2.55]}}}, "run_times": ["PBEsol relaxation, in the DFT code (108 atoms): 73 s on 16 vCPUs (AMD EPYC).", "PBEsol relaxation and search for lower states of the perfect supercell, in the DFT code (108 atoms): 97 s on 16 vCPUs (AMD EPYC).", "PBEsol relaxation and search for lower states, in the DFT code (108 atoms): 252 s on 16 vCPUs (AMD EPYC).", "PBEsol relaxations and searches for lower states under strain of the perfect supercell, in the DFT code, 3 runs (108 atoms): 188 to 778 s each on 16 vCPUs (AMD EPYC).", "PBEsol relaxations and searches for lower states under strain, in the DFT code, 3 runs (108 atoms): 432 to 2,481 s each on 16 vCPUs (AMD EPYC).", "r²SCAN relaxation and search for lower states of the perfect supercell, in the DFT code (108 atoms): 186 s on 16 vCPUs (AMD EPYC).", "r²SCAN relaxation and search for lower states, in the DFT code (108 atoms): 456 s on 16 vCPUs (AMD EPYC).", "RPBE relaxation and search for lower states of the perfect supercell, in the DFT code (108 atoms): 114 s on 16 vCPUs (AMD EPYC).", "RPBE relaxation and search for lower states, in the DFT code (108 atoms): 314 s on 16 vCPUs (AMD EPYC)."]}